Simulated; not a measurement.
{"formula": "K2WF7", "space_group": "C2/c", "property": "orbital make-up of the electronic states", "method": {"name": "r²SCAN+U (U = 3 eV on W), with Löwdin's projections of the states", "program": "our DFT code", "known_error": "In our tests on eleven compounds of Cr to Ni, VASP's U, which acts on other orbitals than our DFT code's, gave the d states 1 to 9 points more of the valence edge, in one made the lowest empty state another band's, and moved the d states' centre up by up to 0.4 eV and the anion's p down by up to 0.6 in the five where those were compared, while another choice of orbitals often changes a share by 10 to 60% of itself."}, "notes": ["Our DFT code projects the states on free atoms' orbitals, made orthogonal by Löwdin's method, and our own script averages over energy, so counts and shares are approximate.", "A shell's centre is the mean energy of the middle 80% of its filled states, over all its element's atoms, and its marks are the means around their 10% and 90% points. Its count includes its share of the bonds, so a formally empty shell has one too.", "What a shell has below the lowest energy that is counted, as in the 2s bands of N, O and F, is left out, so its count can be short.", "Energies are from the valence-band top, and states are counted down to −12 eV, or −17 for K 3p. A shell may have gaps between its marks, so its centre is a mean and needn't be a level. Weight in a distant band can pull a mark far out, and the centre too.", "The U lowers the filled states of the shell that it acts on and raises the empty ones, so these figures depend on its size.", "The shares of the highest filled and the lowest empty state are means over any states that are degenerate with them. Those within 0.3 eV can differ, since a flatter band nearby can outweigh that state.", "The rest of the states lies in shells that aren't named, such as most elements' outer s, or in no orbital, as between the atoms. Most metals' empty p shells aren't projected on, so their neighbours' counts and shares take in part of that weight.", "These states are calculated without spin–orbit coupling, which would split W 5d.", "The remaining notes are on the crystal's structure and ground state.", "The gap in r²SCAN+U may be too narrow, but a U on Mo or W can also open a gap in a crystal that is really a metal.", "The magnetic orders were compared without spin–orbit coupling, which is strong on W, and can change which is lowest.", "r²SCAN+U can choose the wrong magnetic order, or give one to a crystal that really has none.", "A U can give moments to a compound with one d electron that really has none, as it does the metal SrVO₃, and VO₂, whose ions really pair."], "caution": "The crystal's structure or ground state is in some doubt; see the notes after the results.", "values": {"filled_shells": {"K 3p": {"electrons_per_atom": 6.0, "centre_eV": -12.35, "lower_mark_eV": -12.4, "upper_mark_eV": -12.3}, "W 5d": {"electrons_per_atom": 2.9, "centre_eV": -5.65, "lower_mark_eV": -7.1, "upper_mark_eV": 0.0}, "F 2p": {"electrons_per_atom": 5.6, "centre_eV": -4.73, "lower_mark_eV": -6.7, "upper_mark_eV": -3.3}}, "shares_within_0.3_eV_of_the_valence_band_top_percent": {"W 5d": 59, "F 2p": 38, "the rest": 4}, "shares_within_0.3_eV_of_the_conduction_band_bottom_percent": {"W 5d": 72, "F 2p": 23, "the rest": 5}, "shares_of_the_highest_filled_state_percent": {"W 5d": 59, "F 2p": 38, "the rest": 3}, "shares_of_the_lowest_empty_state_percent": {"W 5d": 71, "F 2p": 22, "the rest": 6}, "other_spins_edge_below_the_valence_band_top_eV": 2.99, "other_spins_edge_above_the_conduction_band_bottom_eV": 0.63, "top_and_bottom_have_opposite_spins": false}, "structure": {"cell": {"a": 13.487, "b": 6.838, "c": 9.317, "beta": 129.99}, "sites": [["K", "8f", 0.1847, 0.0736, 0.2728], ["W", "4e", 0, 0.6113, 0.25], ["F", "4e", 0, 0.903, 0.25], ["F", "8f", 0.091, 0.355, 0.0155], ["F", "8f", 0.1159, 0.381, 0.3634], ["F", "8f", 0.1525, 0.318, 0.7828]], "relaxed_in": "r²SCAN+U (U = 3 eV on W)", "starting_structure": "a calculated one from the Alexandria database"}, "ground_state": {"method": "r²SCAN+U", "program": "our DFT code", "energy_above_hull_meV_per_atom": 31, "magnetic_order": "ferromagnetic", "kind_of_order_is_decided_in_this_method": false}, "notes_on_the_results": {"notes": ["The highest energy at which K 3p holds most of the states is −12.25 eV, and the next band begins 4.95 eV above that.", "The remaining notes are on the crystal's structure and ground state.", "The crystal lies 31 meV per atom above another structure of this formula, one built by analogy with a form of K₂NbF₇, in space group P2_1/c.", "The magnetic order is undecided, since the lowest states are too close to rank with confidence.", "The gap depends on the order: in r²SCAN+U and on the same k-points, another state, with opposed spins and no net moment, has a gap that is 0.11 eV wider.", "The electrons with a U may settle in several states, and this is the lowest that a search found in this cell."]}, "run_times": {"this_property": ["Our DFT code, r²SCAN+U single point with density of states (20 atoms, 5×5×5 k-mesh, 10×10×10 k-mesh for the density of states, spin-polarised): 2.6 min on 16 vCPUs (Intel Xeon)."]}}